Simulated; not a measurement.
{"material": "amorphous Fe₆₉B₁₈Nb₇Ge₆", "nominal_atomic_percent": {"B": 18.0, "Fe": 69.0, "Ge": 6.0, "Nb": 7.0}, "how_its_cells_were_made": "The learned potential PET-OMat-S 1.0 cooled 4 melts of about 100 atoms (starting temperature 2400 to 2600 K) at 66 to 71 K/ps, with its pressure corrected to DFT's, to 45% of their starting temperature, and then to 300 K in a few ps. VASP, in r²SCAN at one k-point, with collinear spin from a ferromagnetic start, then relaxed each glass's atoms and volume at 0 K. So fast a quench leaves more disorder than a real glass has, and the composition may really crystallise or unmix.", "cell": "Number 3 of 4. One cell's values scatter about the glass's.", "atoms_in_the_cell": {"B": 17, "Fe": 67, "Ge": 6, "Nb": 7}, "structure": {"method": "A learned potential's quench, relaxed in r²SCAN by VASP.", "cubic_cell_side_angstrom": 10.349, "positions_angstrom": {"B": [[1.39, 2.64, 8.38], [6.71, 3.83, 2.95], [6.3, 1.14, 8.89], [7.36, 8.43, 9.77], [5.7, 9.34, 6.8], [0.11, 4.77, 1.83], [0.12, 9.15, 4.1], [6.13, 7.74, 3.42], [2.24, 6.52, 0.07], [7.48, 4.13, 6.59], [0.84, 7.59, 0.39], [1.16, 3.72, 5.79], [8.92, 5.81, 9.63], [1.91, 10.14, 2.18], [7.32, 7.48, 2.11], [7.78, 2.69, 2.19], [2.96, 5.4, 3.15]], "Fe": [[3.71, 8.94, 7.43], [0.67, 3.03, 0.01], [1.54, 7.83, 8.77], [2.14, 8.72, 3.58], [4.62, 0.88, 7.67], [5.23, 4.73, 7.04], [2.79, 1.89, 9.7], [1.48, 6.46, 2.17], [10.12, 0.36, 2.54], [4.51, 4.13, 3.11], [8.72, 4.48, 3.16], [2.32, 2.62, 4.35], [4.67, 2.48, 5.24], [5.64, 1.98, 2.99], [10.03, 1.51, 8.73], [1.14, 5.64, 6.43], [7.59, 6.16, 6.4], [1.01, 4.62, 3.86], [7.36, 4.88, 8.58], [5.61, 7.25, 7.34], [3.02, 2.8, 7.07], [7.22, 6.52, 0.16], [7.51, 2.43, 4.61], [10.19, 2.78, 2.32], [2.68, 8.37, 1.11], [0.44, 5.6, 10.33], [2.17, 4.2, 1.58], [8.91, 1.54, 0.71], [8.37, 8.71, 3.47], [4.04, 7.39, 2.95], [5.17, 6.48, 4.97], [7.25, 0.37, 7.18], [7.74, 8.38, 7.67], [1.9, 0.34, 8.05], [4.29, 8.74, 5.1], [6.08, 5.83, 2.38], [7.87, 0.74, 2.95], [3.31, 4.62, 5.33], [3.9, 7.32, 9.33], [3.72, 0.42, 3.62], [7.77, 2.55, 9.12], [9.29, 4.55, 5.49], [3.92, 0.23, 1.37], [6.27, 4.43, 4.85], [7.68, 6.43, 4.04], [6.25, 2.57, 7.06], [0.2, 8.5, 2.1], [10.06, 2.43, 4.58], [8.1, 10.34, 9.4], [3.11, 0.56, 5.86], [5.94, 0.43, 5.15], [6.37, 1.09, 0.72], [9.94, 9.56, 7.9], [9.38, 7.91, 9.78], [6.42, 3.82, 0.86], [8.22, 9.33, 1.21], [5.12, 2.88, 9.16], [9.16, 6.55, 1.6], [2.45, 6.69, 4.63], [3.95, 5.84, 1.09], [6.9, 8.47, 5.34], [0.84, 1.64, 6.49], [5.89, 9.72, 2.99], [5.82, 9.43, 8.9], [8.77, 4.14, 0.53], [2.03, 1.79, 1.93], [1.26, 0.55, 4.26]], "Ge": [[9.8, 7.14, 7.23], [5.26, 5.35, 9.48], [3.46, 9.75, 9.6], [3.23, 6.61, 6.97], [8.77, 2.31, 6.77], [4.2, 2.77, 1.08]], "Nb": [[9.06, 10.29, 5.41], [2.57, 4.73, 8.95], [10.15, 6.88, 4.35], [5.41, 8.35, 0.9], [10.05, 4.35, 8.12], [1.38, 8.8, 6.12], [0.77, 10.15, 0.08]]}}, "density": {"method": "The volume that VASP's r²SCAN gave after the learned potential's quench.", "known_error": "Against 31 measured amorphous metals it was 3% high on average, and its root-mean-square error in a change was 9%.", "g_per_cm3": 7.51}}